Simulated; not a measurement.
{"formula": "Na4PuO4(OH)3·2H2O", "space_group": "P-1", "property": "dielectric response", "method": {"name": "r²SCAN finite displacements for the vibrations and the Born charges, by forces and Berry phases, and HSE06 perturbation theory for the electronic permittivity, at 0 K, in its magnetic order", "program": "dft", "known_error": "In our tests of this method on magnetic insulators in which HSE06 gave a value, most of them with a U, the electronic permittivity was typically 5% from the measured one (12 crystals, whose mean errors reached 10%), and the static one typically 7% (15, many measured at room temperature, whose mean errors reached 21%), but no tested crystal was molecular or hydrogen-bonded."}, "notes": ["Perturbation theory here doesn't take r²SCAN with spin, so the electronic permittivity is HSE06's, on the same structure.", "Any group that turns in the real crystal, and would add to the static permittivity, is held here in one orientation.", "The indices and the reflectance, at normal incidence, hold well below the gap and above the vibrations, and the polarisability is by Clausius and Mossotti's relation. A single permittivity is a mean over directions, and the single index and the reflectance follow from the mean electronic permittivity. The principal indices are listed lowest first, and the birefringence is their spread.", "Tensors have x along a and y in the plane of a and b, and a Born tensor is that of the atom at its site's listed position, with a row for each direction of the field. An element's sites are numbered in the structure's order.", "The listed frequencies are harmonic, at Γ and transverse, with each degenerate set given once. Stability away from Γ wasn't calculated.", "The values leave out spin–orbit coupling.", "The remaining notes are on the crystal's structure and ground state.", "A partly filled 5f shell has several states in r²SCAN, and a calculation can end in one that is up to 0.1 eV per atom above the lowest, with another gap and another ranking of the magnetic orders.", "r²SCAN puts the filled 5f levels of plutonium too high and the empty ones too low, so the real gap may be much wider than r²SCAN's, as it was by 1.5 to 2 eV in our tests of three dioxides.", "With spin–orbit coupling a gap in r²SCAN is usually too narrow, so it needn't be nearer the real one than the gap without.", "r²SCAN can choose the wrong magnetic order, or give one to a crystal that really has none."], "caution": "Some of these results are doubtful; see the notes after them.", "structure": {"cell": {"a": 5.902, "b": 8.029, "c": 10.823, "alpha": 104.33, "beta": 101.17, "gamma": 106.42}, "sites": [["Na", "2i", 0.0241, 0.2193, 0.0931], ["Na", "2i", 0.1146, 0.3518, 0.4249], ["Na", "2i", 0.2895, 0.0329, 0.584], ["Na", "2i", 0.4465, 0.1591, 0.9243], ["Pu", "2i", 0.1351, 0.9144, 0.2485], ["O", "2i", 0.017, 0.1979, 0.5964], ["O", "2i", 0.0788, 0.9477, 0.7471], ["O", "2i", 0.1081, 0.2722, 0.8958], ["O", "2i", 0.2504, 0.5801, 0.637], ["O", "2i", 0.2566, 0.6327, 0.8836], ["O", "2i", 0.2912, 0.0362, 0.0932], ["O", "2i", 0.3161, 0.4506, 0.2789], ["O", "2i", 0.3515, 0.7812, 0.2411], ["O", "2i", 0.3771, 0.1038, 0.3916], ["H", "2i", 0.0873, 0.3304, 0.6312], ["H", "2i", 0.206, 0.5101, 0.8914], ["H", "2i", 0.2534, 0.6135, 0.7864], ["H", "2i", 0.3511, 0.687, 0.6217], ["H", "2i", 0.327, 0.5688, 0.2665], ["H", "2i", 0.4272, 0.147, 0.1471], ["H", "2i", 0.4895, 0.4545, 0.3096]], "relaxed_in": "r²SCAN", "starting_structure": "a measured one from the Crystallography Open Database"}, "values": {"static_permittivity": 5.43, "electronic_permittivity": 2.46, "ionic_permittivity": 2.97, "refractive_index": 1.57, "principal_refractive_indices": [1.536, 1.573, 1.593], "birefringence": 0.056, "reflectance_below_the_gap": 0.049, "electronic_polarisability_Å3_per_formula_unit": 17.8, "static_permittivity_tensor": [[5.98, -0.5, 0.06], [-0.5, 5.17, -0.48], [0.06, -0.48, 5.12]], "electronic_permittivity_tensor": [[2.5, -0.05, 0.04], [-0.05, 2.47, 0.04], [0.04, 0.04, 2.4]], "born_charges_e": [{"site": "Na1", "mean": 1.04, "tensor": [[0.85, -0.17, 0.12], [-0.09, 1.02, -0.02], [0.01, -0.06, 1.24]]}, {"site": "Na2", "mean": 1.1, "tensor": [[0.96, -0.08, -0.15], [-0.05, 1.23, 0.02], [-0.08, 0.03, 1.13]]}, {"site": "Na3", "mean": 1.02, "tensor": [[1.26, 0.02, 0.05], [-0.03, 0.63, -0.01], [0.04, -0.08, 1.18]]}, {"site": "Na4", "mean": 1.1, "tensor": [[1.36, 0.12, -0.02], [0.04, 0.79, -0.07], [0.06, -0.08, 1.14]]}, {"site": "Pu", "mean": 3.88, "tensor": [[4.34, -0.43, 0.4], [-0.43, 3.5, 0.64], [0.39, 0.53, 3.78]]}, {"site": "O1", "mean": -1.28, "tensor": [[-1.08, -0.39, 0.34], [-0.3, -1.38, 0.45], [0.33, 0.51, -1.39]]}, {"site": "O2", "mean": -1.35, "tensor": [[-2.15, 0.89, 0.08], [0.89, -1.21, 0.04], [0.02, 0.06, -0.7]]}, {"site": "O3", "mean": -1.34, "tensor": [[-0.86, -0.4, -0.58], [-0.38, -1.35, -0.73], [-0.59, -0.74, -1.82]]}, {"site": "O4", "mean": -1.53, "tensor": [[-1.61, 0.01, -0.02], [0.05, -1.52, 0.16], [-0.1, 0.06, -1.47]]}, {"site": "O5", "mean": -1.22, "tensor": [[-0.95, -0.2, 0.23], [-0.14, -1.29, 0.2], [0.15, 0.04, -1.41]]}, {"site": "O6", "mean": -1.24, "tensor": [[-1.13, -0.25, 0.27], [-0.28, -1.26, 0.54], [0.32, 0.53, -1.34]]}, {"site": "O7", "mean": -1.23, "tensor": [[-1.45, 0.46, -0.25], [0.4, -1.33, 0.09], [-0.13, 0.01, -0.9]]}, {"site": "O8", "mean": -1.4, "tensor": [[-2.22, 1.0, 0.03], [0.97, -1.4, 0.04], [0.03, 0.03, -0.6]]}, {"site": "O9", "mean": -1.31, "tensor": [[-1.0, -0.46, -0.63], [-0.48, -1.2, -0.75], [-0.55, -0.65, -1.74]]}, {"site": "H1", "mean": 0.44, "tensor": [[0.31, 0.19, 0.07], [0.11, 0.83, 0.02], [0.04, -0.06, 0.19]]}, {"site": "H2", "mean": 0.56, "tensor": [[0.29, 0.19, -0.02], [0.04, 1.09, -0.05], [0.02, 0.22, 0.28]]}, {"site": "H3", "mean": 0.69, "tensor": [[0.44, 0.1, -0.38], [0.11, 0.38, -0.35], [-0.27, -0.32, 1.26]]}, {"site": "H4", "mean": 0.4, "tensor": [[0.47, 0.11, 0.01], [0.12, 0.48, -0.04], [0.11, 0.08, 0.27]]}, {"site": "H5", "mean": 0.62, "tensor": [[0.41, -0.52, 0.09], [-0.25, 1.13, -0.12], [0, -0.05, 0.33]]}, {"site": "H6", "mean": 0.36, "tensor": [[0.41, 0.06, -0.02], [0.08, 0.46, 0.02], [-0.04, -0.03, 0.21]]}, {"site": "H7", "mean": 0.69, "tensor": [[1.34, -0.25, 0.36], [-0.38, 0.38, -0.11], [0.24, -0.04, 0.35]]}], "infrared_active_frequencies_cm-1": [67, 83, 96, 105, 116, 132, 140, 145, 156, 165, 180, 188, 191, 199, 200, 211, 220, 235, 239, 242, 248, 260, 268, 277, 297, 303, 311, 323, 333, 342, 356, 359, 378, 379, 412, 526, 535, 562, 600, 643, 665, 693, 701, 719, 732, 760, 829, 872, 888, 925, 1076, 1687, 1723, 2656, 3005, 3478, 3531, 3668, 3692, 3745], "permittivity_that_each_adds": [0.04, 0.03, 0.01, 0.06, 0.13, 0.09, 0.13, 0.07, 0.09, 0.07, 0.02, 0.03, 0.02, 0.06, 0.05, 0.09, 0.08, 0.03, 0.19, 0.09, 0.13, 0.24, 0.15, 0.05, 0.02, 0.01, 0.01, 0.02, 0.1, 0.02, 0.03, 0.1, 0.01, 0.03, 0.05, 0.03, 0.04, 0.07, 0.05, 0.04, 0.09, 0.05, 0.11, 0.04, 0.01, 0.01, 0.0, 0.0, 0.01, 0.02, 0.01, 0.0, 0.0, 0.02, 0.02, 0.01, 0.01, 0.01, 0.0, 0.0], "other_optical_frequencies_cm-1": [55, 60, 83, 91, 108, 114, 122, 126, 129, 146, 154, 156, 164, 180, 182, 197, 198, 205, 213, 229, 233, 240, 246, 255, 258, 265, 283, 300, 303, 306, 325, 334, 345, 359, 367, 372, 389, 407, 520, 545, 568, 607, 635, 675, 689, 706, 721, 738, 772, 833, 870, 895, 940, 1081, 1686, 1724, 2678, 3009, 3480, 3526, 3668, 3695, 3746], "highest_polar_longitudinal_frequency_cm-1": 3748}, "ground_state": {"method": "r²SCAN", "program": "dft", "energy_above_hull_meV_per_atom": 0, "magnetic_order": "ferromagnetic", "kind_of_order_is_decided_in_this_method": false}, "notes_on_the_results": {"notes": ["Of the 2.97 that the ions add to the mean permittivity, 0.24 comes from the vibration at 260 cm⁻¹ (kinetic energy 73% O and 22% Na). The lowest vibration that adds 0.1 or more is at 116 cm⁻¹ (52% Na and 37% O), and adds 0.13. The polar vibrations' mean frequency, weighted by what each adds and taken over inverse squares, is 215 cm⁻¹. That leaves out those under 105 cm⁻¹, which together add only 0.08.", "The lowest optical vibration's kinetic energy is 68% Pu and 25% O, and the highest one's 94% H.", "A proton lies in a short hydrogen bond, which harmonic vibrations describe poorly.", "The structure's symmetry forbids piezoelectricity.", "For comparison, the crystal was relaxed again and calculated wholly in PBEsol, with a U of 4 eV on Pu. Its volume there is 0.5% smaller. Its gap on the k-mesh is then 2.30 eV. That gives a mean electronic permittivity of 2.71 and a static one of 5.94, with the lowest vibration at 53 cm⁻¹. That relaxation, and any run in PBEsol with phonons or Berry phases, count in this record's times, but not in its values.", "The remaining notes are on the crystal's structure and ground state.", "The ground state's moments on plutonium are the spins alone, without the orbital moments that spin–orbit coupling brings. The real moments on plutonium, and their order, may be quite different, or they may vanish.", "The magnetic order is undecided, since the lowest states are too close to rank with confidence."]}, "run_times": {"this_property": ["r²SCAN finite-difference Γ-point phonons with their ground state (42 atoms, 40 k-points, spin-polarised): 2.9 h on 16 vCPUs (Intel Xeon).", "r²SCAN single point with Berry-phase polarisation, 127 runs (42 atoms, 60 k-points, spin-polarised): 1.8 to 11 min each on 16 vCPUs, summing to 9.4 h.", "HSE06 single point (42 atoms, 12 k-points, spin-polarised): 8.8 min on 16 vCPUs (Intel Xeon).", "HSE06 DFPT permittivity and Born charges with their ground state (42 atoms, 12 k-points, spin-polarised): 32 min on 32 vCPUs (Intel Xeon).", "PBEsol+U single point, 3 runs (42 atoms, spin-polarised): from 49 s (24 k-points) to 4.4 min (112 k-points) on 16 vCPUs (Intel Xeon), summing to 6.1 min.", "PBEsol+U search for the lowest filling of the orbitals (42 atoms, 8 k-points, spin-polarised, light settings): 47 s on 4 vCPUs (Intel Xeon).", "PBEsol+U relaxation (42 atoms, 24 k-points, spin-polarised, 10 steps): 1.7 min on 16 vCPUs (AMD EPYC).", "PBEsol+U single point with band energies, 2 runs (42 atoms, 112 k-points, spin-polarised): 3.1 min (bands at 118 k-points) and 3.5 min (bands at 68 k-points) on 16 vCPUs (Intel Xeon).", "PBEsol+U DFPT Γ-point phonons, permittivity and Born charges with their ground state (42 atoms, 40 k-points, 48-point k-mesh for the field's response in a reduced basis, spin-polarised): 3.7 h on 16 vCPUs (Intel Xeon).", "Together these used 280 vCPU-hours."]}}